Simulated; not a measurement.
{"formula": "MnSiO3", "space_group": "C2/c", "property": "lattice thermal conductivity", "of": {"temperature_K": 300}, "method": {"name": "harmonic phonons by finite displacements in r²SCAN+U", "program": "Our DFT code for the forces and phonopy 4.13 for the interpolation, with our own scripts for the force constants and sums", "known_error": "In our tests of r²SCAN, 11 of 136 crystals with a measured structure had an imaginary mode, and in 7 crystals whose lowest mode was at 20i to 73i cm⁻¹, VASP's lay within 9 cm⁻¹ of it."}, "notes": ["Wavevectors q are in the reciprocal axes of the conventional cell.", "The remaining notes are on the crystal's structure and ground state.", "In our tests on oxides of divalent Mn or Ni, the gap in r²SCAN with a U was mostly too narrow, by up to 1.8 eV.", "r²SCAN+U can choose the wrong magnetic order, or give one to a crystal that really has none."], "caution": "Some of these results are doubtful; see the notes after them.", "values": {"conductivity_W_per_m_K": null}, "structure": {"cell": {"a": 9.917, "b": 9.253, "c": 5.362, "beta": 109.28}, "sites": [["Mn", "4e", 0, 0.1018, 0.25], ["Mn", "4e", 0, 0.742, 0.25], ["Si", "8f", 0.2022, 0.4142, 0.2308], ["O", "8f", 0.1245, 0.0892, 0.661], ["O", "8f", 0.1258, 0.2611, 0.1393], ["O", "8f", 0.1477, 0.4832, 0.4637]], "relaxed_in": "r²SCAN+U (U = 1.7 eV on Mn)", "starting_structure": "a calculated one from the Materials Project"}, "ground_state": {"method": "r²SCAN+U", "program": "our DFT code", "energy_above_hull_meV_per_atom": 5, "magnetic_order": "antiferromagnetic"}, "notes_on_the_results": {"notes": ["No conductivity was calculated, since the Boltzmann equation needs every phonon to be real.", "There are imaginary modes at 1 of the 6 wavevectors that were calculated. The lowest calculated mode is 38i cm⁻¹ at the zone-boundary point q = (1, 0, 0). It has 73% of its kinetic energy on O, 16% on Mn and 11% on Si. O moves furthest. So the crystal would distort at 0 K, unless zero-point motion prevents it. Heat can make such a structure stable, which harmonic phonons can't show.", "The remaining notes are on the crystal's structure and ground state.", "The crystal lies 5 meV per atom above another structure of this formula, a measured one (COD 1544673) in space group P-1."]}, "run_times": {"this_property": ["Our DFT code, r²SCAN+U single point, 139 runs (spin-polarised): from 15 s (20 atoms, 96 k-points) to 62 s (40 atoms, 48 k-points) on 16 vCPUs (AMD EPYC), summing to 92 min.", "Our DFT code, PBEsol+U single point (20 atoms, 40 k-points, spin-polarised): 14 s on 4 vCPUs (AMD EPYC).", "Our DFT code, PBEsol+U single point (20 atoms, 168 k-points, spin-polarised): 20 s on 16 vCPUs (AMD EPYC).", "Our DFT code, PBEsol+U relaxation (20 atoms, 40 k-points, spin-polarised, 6 steps): 16 s on 16 vCPUs (AMD EPYC).", "Our DFT code, PBEsol+U single point with band energies, 3 runs (20 atoms, 168 k-points, spin-polarised): from 18 s (bands at 17 k-points) to 34 s (bands at 106 k-points) on 16 vCPUs (AMD EPYC), summing to 74 s.", "Our DFT code, PBEsol+U DFPT permittivity and Born charges with their ground state (20 atoms, 40 k-points, 96-point k-mesh for the field's response in a reduced basis, spin-polarised): 3.0 min on 16 vCPUs (AMD EPYC).", "phonopy, phonon spectrum and thermal properties from given force constants (20 atoms): 18 s on 4 vCPUs (Intel Xeon).", "phonopy, phonon density of states from given force constants (20 atoms): 5 s on 4 vCPUs (Intel Xeon).", "Together these used 26 vCPU-hours."]}}